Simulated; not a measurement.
{"formula": "Sc8Ru2Au", "space_group": "Imm2", "property": "Mössbauer parameters", "of": {"nucleus": "197Au"}, "method": {"name": "r²SCAN", "program": "dft", "known_error": "Those of linear gold(I) were 11 to 38% too small, and those of square-planar gold(III) up to 1.9 mm/s off, most of all where the measured one is near zero."}, "notes": ["Spin–orbit coupling is left out, which can move the gradients at and beside Au. In our tests it moved some heavy elements' by next to nothing, and Bi's in Bi₂Se₃ by over half.", "The line was fitted to shifts from −1.47 to +2.45 mm/s, so one outside that range may be further off."], "structure": {"cell": {"a": 4.806, "b": 14.636, "c": 6.425}, "sites": [["Sc", "2a", 0, 0, 0], ["Sc", "2b", 0, 0.5, 0.2099], ["Sc", "4d", 0, 0.1613, 0.6303], ["Sc", "4d", 0, 0.2089, 0.095], ["Sc", "4d", 0, 0.3883, 0.7751], ["Ru", "4d", 0, 0.3296, 0.3988], ["Au", "2a", 0, 0, 0.4177]], "relaxed_in": "r²SCAN", "starting_structure": "a calculated one from the Alexandria database"}, "values": {"sites": {"Au": {"isomer_shift_mm_per_s": null, "quadrupole_splitting_mm_per_s": -1.17, "Vzz_1e21_V_per_m2": -11.0, "asymmetry": 0.17, "Vzz_axis": "along a"}}}, "ground_state": {"method": "r²SCAN", "program": "dft", "energy_above_hull_meV_per_atom": 23, "magnetic_order": "none"}, "notes_on_the_results": {"notes": ["The parameters are for atoms at rest. Velocities are for the γ ray of 77.3 keV. The splitting has the sign of eQVzz, for the ground level's tabulated quadrupole moment Q of +547 mb (Stone, IAEA, INDC(NDS)-0833, 2021).", "At Au the isomer shift comes out as +6.16 mm/s.", "By Löwdin's projections in the DFT code, Au's d orbitals hold 9.50 electrons, and dxy + dx²−y² − (dxz + dyz)/2 − dz² is 0.00, with z along the axis of Vzz. These counts move charge from anions to cations, so they compare only between sites with like neighbours, and to about 0.03 electron. A positive imbalance makes Vzz more positive, but uneven p orbitals, which aren't counted, often outweigh it.", "The isomer shift is against a source in Pt, from the density at the nucleus by a straight line that is fitted to the measured shifts of 12 sites. It misses those by nearly a fifth of their range, so the shift isn't given as a value."]}, "run_times": {"this_property": ["r²SCAN single point with electric field gradients (11 atoms, 1,024 k-points): 1.7 min on 4 vCPUs (Intel Xeon).", "r²SCAN single point with electric field gradients on a coarser k-mesh as a check (11 atoms, 432 k-points): 66 s on 4 vCPUs (Intel Xeon).", "r²SCAN single point (11 atoms, 432 k-points): 22 s on 16 vCPUs (AMD EPYC).", "Together these used 17 vCPU-minutes."]}}